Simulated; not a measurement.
{"formula": "SrV3O7", "space_group": "Pnma", "property": "altermagnetism and spin splitting", "method": {"name": "r²SCAN+U (U = 1 eV on V)", "program": "dft", "known_error": "Its classing of a given order agreed with a second analysis for all 137 antiferromagnets in our tests, and r²SCAN overstated the largest splitting by 40% in the one metal that we set against photoemission (Yang et al., arXiv:2405.12575)."}, "notes": ["In the calculated order, spins are opposed in all of the V2–V2 pairs at 2.97 Å and in none of the V1–V2 pairs at 3.02 Å. An element's sites are numbered as they come in the structure. The real crystal's pattern can be another.", "The splittings leave out spin–orbit coupling, and are between each band and the same band of the other spin at its k-point. Bands are paired in order of energy, which understates a splitting where they cross.", "A mean splitting is over a k-mesh with points where symmetry allows no splitting, which in our tests made it typically 5% too low, and can hide most of a small one.", "The search can miss an order that alternates from cell to cell, which would be no altermagnet. In our tests on 166 altermagnets that such a search had put below all other sorts of order, a missed one cut that lead by over 25% in a quarter of them, and lay below the altermagnet in two.", "The remaining notes are on the crystal's structure and ground state.", "r²SCAN+U can choose the wrong magnetic order, or give one to a crystal that really has none.", "A U can give moments to a compound with one d electron that really has none, as it does the metal SrVO₃, and VO₂, whose ions really pair."], "caution": "Some of these results are doubtful; see the notes after them.", "values": {"is_altermagnet": true, "largest_spin_moment_within_a_sphere_μB": 0.71, "wave_type": "d", "mean_splitting_in_the_top_1_eV_of_filled_states_eV": 0.0, "mean_splitting_in_the_bottom_1_eV_of_empty_states_eV": 0.002, "largest_splitting_in_those_filled_states_eV": 0.002, "is_clearly_below_other_sorts_of_order": false, "best_other_order_less_best_altermagnet_meV_per_magnetic_atom": 0.0}, "structure": {"cell": {"a": 10.918, "b": 10.471, "c": 5.28}, "sites": [["Sr", "4c", 0.0726, 0.25, 0.2207], ["V", "4c", 0.293, 0.25, 0.7261], ["V", "8d", 0.1897, 0.5177, 0.7312], ["O", "4c", 0.4417, 0.25, 0.7178], ["O", "8d", 0.0455, 0.5516, 0.7415], ["O", "8d", 0.2273, 0.1201, 0.4923], ["O", "8d", 0.2315, 0.1203, 0.9653]], "relaxed_in": "r²SCAN+U (U = 1 eV on V)", "starting_structure": "a calculated one from the Materials Project"}, "ground_state": {"method": "r²SCAN+U", "program": "dft", "energy_above_hull_meV_per_atom": 10, "magnetic_order": "antiferromagnetic"}, "notes_on_the_results": {"notes": ["It is an altermagnet, of d-wave type. No translation or inversion takes one spin's atoms to the other's, but a twofold screw rotation does. So the two spins' bands are split, with a sign that changes across two surfaces through Γ. Of the orders that were searched, the best that isn't an altermagnet lies within 0.5 meV per V of it, which is too close to rank. That compares the best order of each sort on the structure and k-points of the search's rougher runs, and so leaves out what each gains by relaxing. Some planes of its magnetic atoms lie 4.1 Å apart, and with the spins reversed in every other period across those it would be no altermagnet. With no atom moved, that order lies within 0.5 meV per V of it, which is too close to rank. The energy that is given for the best other order counts that one too."]}, "run_times": {"this_property": ["r²SCAN+U single point, 2 runs (spin-polarised): 53 s (44 atoms, 24 k-points) and 1.8 min (88 atoms, 12 k-points) on 16 vCPUs (AMD EPYC)."]}}